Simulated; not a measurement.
{"formula": "Sc8FeAl2", "space_group": "C2/m", "property": "electric field gradients and quadrupole couplings", "method": {"name": "r²SCAN", "program": "dft", "known_error": "In our tests on 74 crystals, none a known magnet or with a U, 83 quadrupole couplings lay typically 10% from the measured ones, but small ones can be far off, and in four salts with nearly degenerate d orbitals Fe's Mössbauer splittings were mostly 1.6 to 3 times too large."}, "notes": ["The gradients are for atoms at rest. Vzz is the tensor's principal value of largest size. A coupling is the size of eQVzz/h, for the isotope's tabulated quadrupole moment Q (Stone, IAEA, INDC(NDS)-0833, 2021). A site's number counts its element's sites in the structure's order.", "The gradients are those of the magnetic state, whose order, uneven filling of the orbitals or slight distortion can give a site a gradient or an asymmetry that the structure's symmetry forbids. Where it makes a site's atoms differ, the largest is given. An NQR line leaves out the hyperfine field of that order, which would split it.", "The remaining notes are on the crystal's structure and ground state.", "r²SCAN puts the magnetic metals Cr, Fe and Co too low in energy beside many of their compounds, so one that has been made can seem unstable, most of all where that element is among its competing phases.", "r²SCAN can give a metal moments that are too large, or that the real one lacks, and can choose the wrong order."], "caution": "Some of these results are doubtful; see the notes after them.", "values": {"sites": {"Sc1": {"Vzz_1e21_V_per_m2": -2.25, "asymmetry": 0.55, "isotope": "45Sc", "quadrupole_coupling_size_MHz": 11.9, "highest_NQR_line_MHz": 2.48}, "Sc2": {"Vzz_1e21_V_per_m2": 1.45, "asymmetry": 0.56, "isotope": "45Sc", "quadrupole_coupling_size_MHz": 7.69, "highest_NQR_line_MHz": 1.59}, "Sc3": {"Vzz_1e21_V_per_m2": -2.01, "asymmetry": 0.44, "isotope": "45Sc", "quadrupole_coupling_size_MHz": 10.7, "highest_NQR_line_MHz": 2.25}, "Sc4": {"Vzz_1e21_V_per_m2": 1.07, "asymmetry": 0.93, "isotope": "45Sc", "quadrupole_coupling_size_MHz": 5.7, "highest_NQR_line_MHz": 1.11}, "Fe": {"Vzz_1e21_V_per_m2": -1.67, "asymmetry": 0.95}, "Al": {"Vzz_1e21_V_per_m2": 0.79, "asymmetry": 0.69, "Vzz_axis": "along a (towards a neighbouring Sc)", "isotope": "27Al", "quadrupole_coupling_size_MHz": 2.8, "highest_NQR_line_MHz": 0.78}}}, "structure": {"cell": {"a": 16.169, "b": 4.725, "c": 6.207, "beta": 96.48}, "sites": [["Sc", "4i", 0.0895, 0, 0.3913], ["Sc", "4i", 0.1597, 0, 0.9159], ["Sc", "4i", 0.2849, 0, 0.373], ["Sc", "4i", 0.4717, 0, 0.2208], ["Fe", "2a", 0, 0, 0], ["Al", "4i", 0.3406, 0, 0.8296]], "relaxed_in": "r²SCAN", "starting_structure": "a calculated one from the Alexandria database"}, "ground_state": {"method": "r²SCAN", "program": "dft", "energy_above_hull_meV_per_atom": 84, "magnetic_order": "ferrimagnetic", "kind_of_order_is_decided_in_this_method": false}, "notes_on_the_results": {"notes": ["By Löwdin's projections, Al's p orbital along the axis of Vzz holds 0.97 electrons, and the two across it 0.99 each on average. These counts move charge from anions to cations, so they compare only between sites with like neighbours, and to about 0.03 electron. In our tests an imbalance of under 0.2 electron followed the gradient poorly.", "At Sc1, Sc2, Sc3, Sc4 and Fe, a coarser mesh of k-points may change the gradient by up to a quarter, or by 0.04 × 10²¹ V/m² where it is small.", "Where the asymmetry is near 1, Vzz's sign and axis say little.", "The remaining notes are on the crystal's structure and ground state.", "The magnetic order is undecided, since the lowest states are too close to rank with confidence."]}, "run_times": {"this_property": ["r²SCAN single point with electric field gradients, 2 runs (11 atoms, spin-polarised): 50 s (360 k-points) and 2.3 min (800 k-points) on 16 vCPUs (Intel Xeon).", "r²SCAN single point (11 atoms, 392 k-points, spin-polarised): 82 s on 16 vCPUs (Intel Xeon).", "Together these used 73 vCPU-minutes."]}}